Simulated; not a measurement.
{"formula": "Mn7FeO10Cl3", "space_group": "Fm-3m", "property": "magnetic ordering temperature, exchange couplings and magnons", "method": {"name": "r²SCAN linear response, with a classical Monte Carlo", "program": "The DFT code and UppASD 6.0.2"}, "notes": ["These values belong to the calculated collinear order, which may well not be the real one, and another order would have others.", "The spins are turned slightly, with all the electrons free to relax, and the energy is mapped on E = −Σ J e·e over pairs of unit vectors, so a positive J favours parallel spins.", "The response leaves out the U with which the crystal was relaxed.", "The model leaves out anisotropy, which can hold a collinear order against a small gain.", "The Curie–Weiss temperature is much rougher than an ordering temperature, and can have the wrong sign where couplings compete.", "A coupling's neighbours are the number of such pairs that an atom of its first site has, on average.", "An element's sites are numbered as they come in the structure.", "The remaining notes are on the crystal's structure and ground state.", "In our tests on oxides, the gap in r²SCAN with a U missed measured ones by 0.5 eV on average, and was about as often too wide as too narrow.", "r²SCAN+U can choose the wrong magnetic order, or give one to a crystal that really has none."], "caution": "Some of these results are doubtful; see the notes after them.", "values": {"curie_temperature_K": null, "mean_field_temperature_K": null, "curie_weiss_temperature_K": -330, "model_keeps_the_order": false, "magnon_bandwidth_meV": null, "mean_spins_with_what_they_induce_μB": {"Mn1": 4.91, "Mn2": 4.91, "Mn3": 3.94, "Fe": 4.64}, "chief_couplings": [{"pair": "Mn3–Mn3", "distance_Å": 2.75, "neighbours": 1, "spins": "parallel", "J_meV": -45.0}, {"pair": "Mn3–Mn3", "distance_Å": 3.27, "neighbours": 4, "spins": "parallel", "J_meV": 2.9}, {"pair": "Mn3–Mn3", "distance_Å": 4.63, "neighbours": 2, "spins": "parallel", "J_meV": -1.6}, {"pair": "Mn1–Mn3", "distance_Å": 3.27, "neighbours": 12, "spins": "parallel", "J_meV": 3.5}, {"pair": "Mn3–Fe", "distance_Å": 3.56, "neighbours": 2, "spins": "opposed", "J_meV": -16.6}, {"pair": "Mn2–Mn3", "distance_Å": 4.85, "neighbours": 24, "spins": "opposed", "J_meV": -4.1}]}, "structure": {"cell": {"a": 13.144}, "sites": [["Mn", "4a", 0, 0, 0], ["Mn", "4b", 0.5, 0.5, 0.5], ["Mn", "48h", 0, 0.1761, 0.1761], ["Fe", "8c", 0.25, 0.25, 0.25], ["O", "32f", 0.1006, 0.1006, 0.1006], ["O", "48g", 0.0955, 0.25, 0.25], ["Cl", "24e", 0.3037, 0, 0]], "relaxed_in": "r²SCAN+U (U = 1.7 eV on Mn and 2.5 eV on Fe)", "starting_structure": "a calculated one from the Materials Project"}, "ground_state": {"method": "r²SCAN+U", "program": "dft", "energy_above_hull_meV_per_atom": 0, "magnetic_order": "ferrimagnetic", "kind_of_order_is_decided_in_this_method": false}, "notes_on_the_results": {"notes": ["In this calculation it is an insulator. The moments on O1 (0.12 μB) and Cl (0.13 μB) count as induced, and not as spins. Induced moments are by Hirshfeld's partitioning.", "All of one atom's couplings add up to: Mn1 +39.5, Mn2 +93.1, Mn3 +11.0, Fe +214 meV. In such a sum each counts as positive where it favours this order. The model fades them out between 7 and 14 Å, and each sum is of the faded ones, though the chief couplings are given whole. In the model, parallel spins lie 64 meV per spin above this order, with the structure held.", "Cooled in UppASD, the model ends in a spiral or canted state, 6.9 meV per spin below this order. That gain is 24.2% of the cooled state's energy. In that state the Mn3–Mn3 pairs at 2.75 Å that are parallel in this order have a mean cosine of −0.44, and the Mn3–Fe pairs at 3.56 Å that are opposed in this order have a mean cosine of −0.53.", "In a classical Monte Carlo (UppASD) the cooled state orders at 143 K, against 299 K in mean field. Since that state isn't the collinear order that was calculated, neither of its temperatures is given as a value. Couplings from small turns may not hold so far from the calculated order, so they suggest only that turning some spins would lower it. In a ferrimagnet the Curie–Weiss temperature describes only the susceptibility far above the transition, and says little about the transition itself.", "The response is on a k-mesh of 64 points, with a smearing of 0.05 eV.", "With the same couplings, quantum spins that all had one S would have mean-field and Curie–Weiss temperatures (S + 1)/S times as large as these classical ones. But the model's moments differ in size, and if the real spins do too, no such factor holds.", "For Cr, Mn, Fe and Ni, r²SCAN's couplings are usually too strong (judging by Alaei et al., arXiv:2504.15764). Classical spins order too low, which partly hides that in the temperature.", "The remaining notes are on the crystal's structure and ground state.", "The magnetic order is undecided, since the lowest states are too close to rank with confidence.", "The gap depends on the order: in r²SCAN+U and on the same k-points, another state, with opposed spins and no net moment, has a gap that is 0.23 eV wider."]}, "run_times": {"this_property": ["r²SCAN single point (42 atoms, 3×3×3 k-mesh, spin-polarised, light settings): 72 s on 4 vCPUs (Intel Xeon).", "r²SCAN single point with exchange couplings (42 atoms, 4×4×4 k-mesh, spin-polarised): 6.9 min on 16 vCPUs (Intel Xeon).", "UppASD, classical Heisenberg Monte Carlo temperature scan with the model's ground state (16 spins and 2,606 couplings per cell, supercells of some thousands of spins): 6.3 min on 2 vCPUs (AMD EPYC).", "Together these used 2.1 vCPU-hours."]}}